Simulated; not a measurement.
{"formula": "Rb3Bi2InS6", "space_group": "C2/m", "property": "orbital make-up of the electronic states", "method": {"name": "r²SCAN+rVV10, with Löwdin's projections of the states", "program": "our DFT code", "known_error": "In our tests on 61 crystals, our DFT code and VASP agreed within 0.05 eV on a centre and 1 point on a share nine times in ten, but another choice of orbitals often changes a share by 10 to 60% of itself, and typically moves a centre by 0.1 eV, or by 0.3 for an early metal's d and 0.7 for a metal's p."}, "notes": ["Our DFT code projects the states on free atoms' orbitals, made orthogonal by Löwdin's method, and our own script averages over energy, so counts and shares are approximate.", "A shell's centre is the mean energy of the middle 80% of its filled states, over all its element's atoms, and its marks are the means around their 10% and 90% points. Its count includes its share of the bonds, so a formally empty shell has one too.", "Energies are from the valence-band top, and states are counted down to −17 eV. A shell may have gaps between its marks, so its centre is a mean and needn't be a level. Weight in a distant band can pull a mark far out, and the centre too.", "The shares of the highest filled and the lowest empty state are means over any states that are degenerate with them. Those within 0.3 eV can differ, since a flatter band nearby can outweigh that state.", "The rest of the states lies in shells that aren't named, such as most elements' outer s, or in no orbital, as between the atoms. Most metals' empty p shells aren't projected on, so their neighbours' counts and shares take in part of that weight.", "These states are calculated without spin–orbit coupling, which would split Bi 6p, In 5p and Rb 4p.", "The remaining notes are on the crystal's structure and ground state.", "Without spin–orbit coupling, the gap in r²SCAN+rVV10 of a compound of Pb, Bi or Po can be far wider than the real one, as it is in PbTe and Bi₂Te₃.", "With spin–orbit coupling a gap in r²SCAN+rVV10 is usually too narrow, so it needn't be nearer the real one than the gap without."], "values": {"filled_shells": {"Rb 4p": {"electrons_per_atom": 6.0, "centre_eV": -10.58, "lower_mark_eV": -11.1, "upper_mark_eV": -10.4}, "Bi 6s": {"electrons_per_atom": 2.0, "centre_eV": -9.47, "lower_mark_eV": -13.1, "upper_mark_eV": -2.3}, "Bi 6p": {"electrons_per_atom": 2.1, "centre_eV": null, "lower_mark_eV": null, "upper_mark_eV": -2.0}, "In 5s": {"electrons_per_atom": 0.9, "centre_eV": -5.64, "lower_mark_eV": -12.3, "upper_mark_eV": -4.7}, "In 5p": {"electrons_per_atom": 1.6, "centre_eV": null, "lower_mark_eV": null, "upper_mark_eV": -1.8}, "S 3p": {"electrons_per_atom": 4.9, "centre_eV": -1.76, "lower_mark_eV": -4.1, "upper_mark_eV": -0.5}}, "shares_within_0.3_eV_of_the_valence_band_top_percent": {"S 3p": 84, "Bi 6s": 13, "the rest": 3}, "shares_within_0.3_eV_of_the_conduction_band_bottom_percent": {"Bi 6p": 56, "S 3p": 11, "In 5p": 10, "the rest": 22}, "shares_of_the_highest_filled_state_percent": {"S 3p": 85, "Bi 6s": 13, "the rest": 2}, "shares_of_the_lowest_empty_state_percent": {"Bi 6p": 57, "In 5p": 11, "S 3p": 6, "the rest": 25}}, "structure": {"cell": {"a": 7.048, "b": 12.198, "c": 7.975, "beta": 107.18}, "sites": [["Rb", "2a", 0, 0, 0], ["Rb", "4g", 0, 0.3276, 0], ["Bi", "4h", 0, 0.166, 0.5], ["In", "2d", 0, 0.5, 0.5], ["S", "4i", 0.2503, 0, 0.6988], ["S", "8j", 0.2232, 0.342, 0.696]], "relaxed_in": "r²SCAN+rVV10", "starting_structure": "a calculated one from the Alexandria database"}, "ground_state": {"method": "r²SCAN+rVV10", "program": "our DFT code", "energy_above_hull_meV_per_atom": 26, "magnetic_order": "none"}, "notes_on_the_results": {"notes": ["Part of Bi 6p lies far down, among the s bands, which pull its lower mark down to −11.3 eV, and can pull its centre too, which comes out at −3.82 eV, so neither is given as a value.", "Part of In 5p lies far down, among the s bands, which pull its lower mark down to −12.6 eV, and can pull its centre too, which comes out at −6.04 eV, so neither is given as a value.", "The highest energy at which Rb 4p holds most of the states is −10.16 eV, with no empty range between that and the next filled states."]}, "run_times": {"this_property": ["Our DFT code, r²SCAN+rVV10 single point with density of states (12 atoms, 100 k-points, 800-point k-mesh for the density of states): 52 s on 16 vCPUs (Intel Xeon)."]}}